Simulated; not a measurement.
{"formula": "LaPdIn2", "space_group": "Cmcm", "property": "surface energy and work function", "of": {"face": "(0 1 0)", "termination": "La, with 2 In at 0.70 Å beneath it as cut"}, "method": {"name": "r²SCAN on a slab", "program": "dft", "known_error": "In our r²SCAN tests, work functions were 0.2 eV too low on average and up to 0.7 (37 faces of 16 crystals), and five elements' mean surface energies within 21% of measurement; compounds' are untested."}, "notes": ["The surface stress is rough: in our test on one face of a metal, it went from 0.8 to 1.9 N/m with the mesh and the thickness.", "The cut breaks 22.7 La–In (3.63 Å), 5.7 In–In (3.14 Å) and 5.7 La–Pd (3.05 Å) bonds per nm², for the two new faces together.", "The slab is bare and stoichiometric. A learned potential (PET-OMat) chose its cut and starting positions, from which r²SCAN relaxed it. A reconstruction may have been missed, and no other thickness was tried."], "caution": "The crystal's structure or ground state is in some doubt; see the notes after the results.", "values": {"surface_energy_J_per_m2": 0.84, "work_function_eV": 3.02, "tensile_surface_stress_averaged_over_directions_N_per_m": 0.4, "outer_atoms_move_out_from_slab_middle_A": {"La": -0.22}}, "structure": {"cell": {"a": 4.679, "b": 10.833, "c": 7.528}, "sites": [["La", "4c", 0, 0.0755, 0.25], ["Pd", "4c", 0, 0.7941, 0.25], ["In", "8f", 0, 0.3596, 0.0512]], "relaxed_in": "r²SCAN", "starting_structure": "a measured one from the Crystallography Open Database", "slab": {"atoms": 24, "thickness_A": 16.2, "surface_cell": {"a": 4.68, "b": 7.53, "gamma": 90.0}}}, "ground_state": {"method": "r²SCAN", "program": "dft", "energy_above_hull_meV_per_atom": 4, "magnetic_order": "none"}, "notes_on_the_results": {"notes": ["The remaining notes are on the crystal's structure and ground state.", "Learned potentials relaxed some other structures of this formula and put them higher, and DFT didn't calculate them, so one may still be lower."]}, "run_times": {"this_property": ["The learned potential PET-OMat, first guess at the structure, which DFT may not use (8 atoms): 8 s on 4 vCPUs (AMD EPYC).", "The learned potential PET-OMat, screening and relaxations of candidate slabs, 3 runs (at most 112 atoms): from 46 s (1 face) to 4.1 min (13 faces) on 16 vCPUs (AMD EPYC), summing to 5.8 min.", "r²SCAN relaxation in a fixed cell, 5 runs (cell with vacuum): from 29 s (16 atoms, 64 k-points, 5 steps) to 1.9 min (32 atoms, 35 k-points, 6 steps) on 16 vCPUs (AMD EPYC), summing to 4.8 min.", "r²SCAN single point, 9 runs: from 18 s (8 atoms, 1,296 k-points) to 2.1 min (32 atoms, 70 k-points, cell with vacuum) on 16 vCPUs (AMD EPYC), summing to 6.6 min.", "Together these used 4.6 vCPU-hours.", "These runs were for 5 cuts of its faces together."]}}